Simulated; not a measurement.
{"material": "amorphous SiO₂/largely crystalline HfO₂ with an oxide layer of 50% Al and 50% Ba", "family": "dipole layers between amorphous silica and largely crystalline hafnia", "design": {"dopant": "Ba", "codopant": "Al", "share": 50}, "added_cations_1e14_per_cm2": {"Al": 3.63, "Ba": 3.63}, "method": "Learned potentials made this structure. NEP89 quenched the two films, and PET-MAD relaxed them, and then, with every mass set to 25 u, melted the middle of the stack at 5000 K, held it at 3200 K for 4.5 ps, cooled it to 1400 K in 9 ps and then to 100 K, and relaxed it. r²SCAN at 500 eV (PAW, Γ point, dipole correction) then relaxed it for up to 12 steps, towards 0.12 eV/Å. Atoms tagged 0 stayed where the potentials put them, and those tagged 2 moved as one body. The undoped stacks' and crystalline oxides' values were calculated beforehand in the DFT code, with the same PAW files. A threshold shift is the vacuum step of a blank, which is the same stack with a layer of HfO₂, less this stack's.", "check_against_measurements": "This method missed its check: for six elements, differences between mean shifts were 0.32 V off, where 0.25 was allowed and predicting no change gives 0.44. That supports a large change's direction, and not its size. The other quantities are unchecked. Measured with Al alone, in other stacks: +40 mV for each 10¹⁴/cm² (Suarez-Segovia et al., IEEE Electron Device Letters), and +0.12 V for 0.56 nm of its oxide (Zheng et al., IEEE Transactions on Electron Devices, 2022). No measured shift was compared for Ba.", "limits": "There is no silicon channel, gate metal or fixed charge, and the layer was put at the interface by hand. The potentials have no explicit long-range electrostatics. PET-MAD's energies favour large dipoles more than r²SCAN's do, so it probably exaggerates differences between layers. The slab's free faces can set its gap. The melt's height is fixed by an assumed volume for each oxide, which the added thickness mostly repeats.", "note": "This is one small glass. Its step scatters from glass to glass by 0.6 to 1.2 V, depending on the layer, so only the mean of many is a prediction. A state's shares are as the DFT code divides it among the atoms, and another division would give other shares.", "zero_of_the_shifts": "The blank only adds HfO₂ to HfO₂, which should shift nothing, yet its vacuum step lies 0.26 ± 0.05 V from that of the stack with no layer, for an unknown cause. So the zero of these shifts is unsure by about that much, and those from the blank were mostly more negative than the measured ones.", "threshold_shift_of_all_cells_V": {"mean": -0.695, "standard_error": 0.081, "cells": 128, "mean_from_the_stack_with_no_layer": -0.43}, "r2SCAN": {"vacuum_step_hafnia_less_silica_eV": -0.734, "slab_gap_eV": 3.771, "highest_filled_state_shares": {"O": 0.94, "Si": 0.0, "Hf": 0.05, "Ba": 0.01, "Al": 0.0}, "lowest_empty_state_shares": {"O": 0.38, "Si": 0.0, "Hf": 0.62, "Ba": 0.0, "Al": 0.0}, "threshold_shift_V": -0.854, "largest_force_left_eV_per_angstrom": 0.084, "dopants": {"Al": {"effective_coordination_number": 3.85, "oxygen_bond_angstrom": 1.778, "share_of_its_oxygens_on_Si": 0.38, "share_of_its_oxygens_on_Hf": 0.46}, "Ba": {"effective_coordination_number": 5.93, "oxygen_bond_angstrom": 2.73, "share_of_its_oxygens_on_Si": 0.3, "share_of_its_oxygens_on_Hf": 0.61}}, "Si_O_Si_bridges": 44, "oxygens_on_one_Si": 8, "O_O_bonds": 0}, "structure_from_the_learned_potentials": {"cell_angstrom": [10.5, 10.5, 29.0], "elements": "O Si O O Si O O O O O O O Si Si O O Si Si O O Si O O O O O O Si Si O Si Si O Si Si Si O Si O O O Si Si O O O O O Si Si O O Si Si O O O O O O Si O O O O Si O O O O Si O O O O Hf O O Hf O O O O O O O Hf O O O O O O Hf O O O O Hf O O O Hf Hf O O Hf Hf O O O O O O O O Hf O Hf O Hf Hf O Hf O Hf O Hf O Hf Hf O Hf O O Hf O Hf Hf O O Hf O Hf Ba Al Ba O Ba O O O Al O O O Al O O Al O Ba", "tags": "111010100010011100000100100111111011000101011111000100100001010010110010122222112211112221212122112212111122211111121222122221212111212122211211111111111111111111", "positions_angstrom": [[10.297, 4.297, 9.79], [1.374, 9.363, 13.632], [0.692, 1.96, 11.583], [10.174, 3.996, 5.202], [6.424, 2.455, 11.684], [6.128, 1.006, 5.68], [5.831, 1.84, 10.275], [4.032, 7.667, 8.303], [0.287, 7.834, 7.518], [8.171, 8.088, 7.868], [5.723, 2.179, 13.202], [9.475, 1.37, 5.593], [5.433, 10.312, 6.574], [3.284, 4.537, 9.511], [9.768, 8.636, 9.855], [6.918, 9.429, 11.255], [9.619, 8.668, 8.268], [2.504, 10.096, 6.836], [2.319, 4.42, 5.58], [2.261, 8.677, 6.034], [0.765, 8.012, 5.974], [6.945, 7.095, 9.903], [1.303, 0.606, 6.463], [10.314, 9.224, 5.363], [9.412, 10.153, 11.737], [5.412, 8.695, 6.257], [7.575, 3.194, 5.504], [0.798, 5.337, 10.555], [3.13, 8.457, 11.75], [2.093, 5.636, 9.646], [7.052, 7.784, 11.346], [8.04, 0.125, 11.048], [0.672, 0.207, 14.12], [4.936, 7.294, 6.999], [5.414, 5.244, 11.789], [1.947, 2.946, 11.59], [6.409, 2.52, 7.806], [6.594, 1.3, 8.868], [6.242, 6.45, 7.446], [2.76, 3.144, 10.169], [8.523, 5.543, 8.426], [9.928, 8.199, 11.414], [10.264, 0.127, 6.247], [7.976, 0.719, 9.529], [1.32, 4.486, 11.858], [2.118, 8.165, 10.44], [6.068, 6.742, 12.163], [3.3, 7.258, 12.812], [9.132, 2.937, 5.91], [0.816, 5.0, 5.834], [6.099, 10.469, 8.057], [10.494, 6.596, 11.094], [6.217, 2.586, 6.181], [9.75, 4.507, 8.3], [4.291, 8.927, 10.634], [9.269, 3.171, 7.515], [0.504, 5.069, 7.432], [4.152, 6.164, 6.123], [0.719, 6.55, 5.27], [2.638, 9.721, 12.655], [3.755, 4.588, 6.353], [4.533, 5.152, 10.404], [2.544, 9.824, 8.428], [3.454, 4.271, 7.917], [0.417, 8.408, 12.691], [7.463, 6.754, 8.439], [6.582, 4.065, 11.555], [7.816, 1.58, 11.896], [3.888, 0.28, 6.433], [4.923, 3.544, 5.855], [3.251, 8.655, 9.342], [9.679, 10.195, 7.71], [1.538, 0.754, 18.976], [2.725, 2.426, 21.778], [10.499, 2.418, 21.973], [4.129, 7.668, 22.268], [2.757, 0.669, 23.729], [8.009, 0.67, 23.729], [10.004, 1.417, 13.112], [1.354, 7.862, 19.856], [10.493, 5.914, 21.977], [8.003, 4.169, 23.744], [5.746, 8.779, 17.99], [8.466, 0.867, 14.365], [3.723, 3.19, 15.377], [2.614, 5.783, 18.014], [9.376, 4.165, 22.268], [2.753, 4.166, 23.738], [0.318, 0.663, 23.788], [9.211, 5.434, 15.915], [2.717, 5.912, 21.781], [6.072, 2.465, 18.219], [7.966, 5.912, 21.783], [8.221, 5.699, 19.67], [7.976, 2.428, 21.782], [10.5, 9.413, 21.969], [7.304, 3.314, 15.258], [10.067, 6.105, 18.861], [1.467, 2.417, 23.36], [8.006, 7.666, 23.734], [9.475, 0.153, 16.986], [5.565, 7.672, 23.798], [2.345, 4.104, 16.496], [10.268, 1.465, 18.194], [4.001, 4.009, 20.2], [9.156, 4.077, 20.295], [4.129, 4.169, 22.268], [6.718, 2.42, 23.365], [5.246, 9.417, 21.976], [2.911, 8.985, 17.779], [1.249, 3.79, 19.654], [5.557, 5.834, 17.639], [7.738, 7.662, 19.8], [6.746, 4.354, 19.723], [2.149, 5.607, 15.144], [0.315, 7.666, 23.793], [5.126, 4.125, 18.556], [5.569, 0.669, 23.79], [9.381, 7.664, 22.265], [5.562, 4.169, 23.797], [4.271, 7.459, 17.701], [4.135, 0.671, 22.264], [2.754, 7.665, 23.735], [6.713, 5.918, 23.368], [5.25, 2.421, 21.975], [9.159, 3.53, 15.95], [5.242, 5.92, 21.982], [2.549, 9.44, 19.665], [2.724, 9.416, 21.78], [1.373, 5.821, 19.645], [6.32, 9.076, 19.881], [10.0, 3.145, 14.111], [1.466, 9.413, 23.36], [6.758, 0.452, 19.733], [7.976, 9.416, 21.781], [2.642, 2.431, 19.721], [0.312, 4.164, 23.794], [9.386, 0.665, 22.263], [6.716, 9.417, 23.362], [3.82, 0.619, 20.148], [0.689, 2.99, 16.747], [1.462, 5.913, 23.364], [4.286, 8.067, 20.04], [7.624, 2.325, 19.604], [10.493, 5.821, 13.706], [4.199, 3.235, 13.717], [10.458, 8.033, 17.025], [1.747, 8.353, 14.844], [6.8, 6.534, 15.275], [2.977, 2.571, 12.731], [8.502, 7.621, 12.057], [8.754, 2.799, 17.886], [6.926, 1.747, 14.621], [3.406, 3.016, 17.924], [4.705, 4.816, 13.162], [4.302, 7.405, 15.706], [8.194, 10.208, 15.756], [8.371, 8.499, 15.609], [9.349, 1.115, 19.915], [3.006, 7.079, 14.586], [6.532, 0.452, 15.735], [4.566, 0.649, 17.157]]}, "structure_after_r2SCAN": {"cell_angstrom": [10.5, 10.5, 29.0], "elements": "O Si O O Si O O O O O O O Si Si O O Si Si O O Si O O O O O O Si Si O Si Si O Si Si Si O Si O O O Si Si O O O O O Si Si O O Si Si O O O O O O Si O O O O Si O O O O Si O O O O Hf O O Hf O O O O O O O Hf O O O O O O Hf O O O O Hf O O O Hf Hf O O Hf Hf O O O O O O O O Hf O Hf O Hf Hf O Hf O Hf O Hf O Hf Hf O Hf O O Hf O Hf Hf O O Hf O Hf Ba Al Ba O Ba O O O Al O O O Al O O Al O Ba", "tags": "111010100010011100000100100111111011000101011111000100100001010010110010122222112211112221212122112212111122211111121222122221212111212122211211111111111111111111", "positions_angstrom": [[10.292, 4.272, 9.783], [1.334, 9.252, 13.643], [0.657, 1.902, 11.548], [10.174, 3.996, 5.202], [6.372, 2.418, 11.652], [6.128, 1.006, 5.68], [5.793, 1.818, 10.238], [4.032, 7.667, 8.303], [0.287, 7.834, 7.518], [8.171, 8.088, 7.868], [5.606, 2.082, 13.094], [9.475, 1.37, 5.593], [5.433, 10.312, 6.574], [3.263, 4.513, 9.51], [9.761, 8.644, 9.844], [6.872, 9.414, 11.228], [9.619, 8.668, 8.268], [2.504, 10.096, 6.836], [2.319, 4.42, 5.58], [2.261, 8.677, 6.034], [0.765, 8.012, 5.974], [6.909, 7.083, 9.886], [1.303, 0.606, 6.463], [10.314, 9.224, 5.363], [9.361, 10.121, 11.717], [5.412, 8.695, 6.257], [7.575, 3.194, 5.504], [0.779, 5.319, 10.562], [3.062, 8.347, 11.736], [2.084, 5.618, 9.667], [7.0, 7.77, 11.328], [7.995, 0.104, 11.035], [0.691, 0.14, 14.111], [4.936, 7.294, 6.999], [5.402, 5.203, 11.739], [1.881, 2.927, 11.601], [6.409, 2.52, 7.806], [6.594, 1.3, 8.868], [6.242, 6.45, 7.446], [2.736, 3.137, 10.198], [8.523, 5.543, 8.426], [9.89, 8.175, 11.386], [10.264, 0.127, 6.247], [7.973, 0.723, 9.524], [1.246, 4.46, 11.87], [2.06, 8.161, 10.4], [6.032, 6.701, 12.13], [3.157, 7.077, 12.72], [9.132, 2.937, 5.91], [0.816, 5.0, 5.834], [6.099, 10.469, 8.057], [10.449, 6.58, 11.047], [6.217, 2.586, 6.181], [9.75, 4.507, 8.3], [4.257, 8.834, 10.659], [9.269, 3.171, 7.515], [0.504, 5.069, 7.432], [4.152, 6.164, 6.123], [0.719, 6.55, 5.27], [2.636, 9.588, 12.703], [3.755, 4.588, 6.353], [4.547, 5.118, 10.35], [2.544, 9.824, 8.428], [3.454, 4.271, 7.917], [0.361, 8.379, 12.656], [7.463, 6.754, 8.439], [6.583, 4.029, 11.532], [7.755, 1.542, 11.888], [3.888, 0.28, 6.433], [4.923, 3.544, 5.855], [3.231, 8.639, 9.342], [9.679, 10.195, 7.71], [1.234, 0.295, 18.719], [2.418, 1.962, 21.488], [10.192, 1.954, 21.682], [3.822, 7.204, 21.978], [2.45, 0.205, 23.439], [7.702, 0.206, 23.439], [9.986, 1.309, 13.074], [1.072, 7.421, 19.566], [10.186, 5.45, 21.687], [7.696, 3.705, 23.453], [5.554, 8.365, 17.749], [8.437, 0.73, 14.317], [3.743, 3.256, 15.348], [2.367, 5.334, 17.824], [9.069, 3.701, 21.978], [2.446, 3.702, 23.448], [0.012, 0.199, 23.497], [8.975, 5.2, 15.897], [2.41, 5.448, 21.491], [5.815, 2.013, 17.891], [7.66, 5.448, 21.492], [7.846, 5.226, 19.38], [7.669, 1.964, 21.492], [10.193, 8.949, 21.679], [7.118, 3.095, 15.104], [9.762, 5.652, 18.692], [1.16, 1.953, 23.07], [7.699, 7.202, 23.443], [9.23, -0.306, 16.804], [5.258, 7.208, 23.508], [2.086, 3.851, 16.317], [9.99, 1.064, 17.95], [3.725, 3.526, 19.901], [8.817, 3.618, 19.998], [3.822, 3.705, 21.977], [6.411, 1.956, 23.075], [4.939, 8.953, 21.686], [2.704, 8.546, 17.551], [0.948, 3.34, 19.413], [5.436, 5.451, 17.564], [7.491, 7.216, 19.541], [6.396, 3.828, 19.516], [1.82, 5.369, 14.965], [0.008, 7.202, 23.503], [4.845, 3.646, 18.235], [5.262, 0.205, 23.5], [9.074, 7.2, 21.975], [5.255, 3.705, 23.506], [4.078, 7.028, 17.601], [3.828, 0.207, 21.974], [2.447, 7.201, 23.445], [6.406, 5.454, 23.078], [4.943, 1.957, 21.685], [8.974, 3.296, 15.814], [4.936, 5.456, 21.692], [2.238, 9.035, 19.382], [2.417, 8.952, 21.49], [1.053, 5.367, 19.465], [6.084, 8.652, 19.66], [9.833, 3.078, 13.952], [1.159, 8.949, 23.07], [6.449, 0.028, 19.509], [7.669, 8.952, 21.49], [2.355, 1.985, 19.433], [0.005, 3.7, 23.504], [9.079, 0.201, 21.972], [6.409, 8.953, 23.072], [3.531, 0.165, 19.864], [0.438, 2.678, 16.533], [1.155, 5.449, 23.074], [4.038, 7.601, 19.768], [7.326, 1.889, 19.333], [10.126, 5.753, 13.633], [4.173, 3.194, 13.685], [10.162, 7.633, 16.932], [1.632, 8.164, 14.798], [6.54, 6.2, 15.151], [2.878, 2.557, 12.776], [8.459, 7.598, 12.006], [8.479, 2.384, 17.624], [6.812, 1.51, 14.484], [3.094, 2.538, 17.65], [4.69, 4.759, 13.101], [4.093, 6.967, 15.595], [8.036, 9.86, 15.478], [8.222, 8.163, 15.231], [9.059, 0.669, 19.638], [2.782, 6.802, 14.475], [6.365, 0.088, 15.397], [4.373, 0.166, 16.874]]}, "run_times": ["melt and quench of 2 cells with the learned potential PET-MAD, 64 runs (162 atoms): 2,515 to 5,271 s each on 4 vCPUs (AMD EPYC, Intel Xeon).", "r²SCAN relaxation, 128 runs (162 atoms): 84 to 915 s each on 16 vCPUs (AMD EPYC, Intel Xeon).", "HSE06 single point, 4 runs (162 atoms): 379 to 1,149 s each on 16 vCPUs (AMD EPYC, Intel Xeon)."]}